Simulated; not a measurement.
{"formula": "LaAgCd", "space_group": "P-6m2", "property": "Bader charges", "method": {"name": "r²SCAN, with Bader's analysis of the density", "program": "our DFT code", "known_error": "In our tests on over 100 crystals, our DFT code's and VASP's mean charges of an element differed by 0.01 e in the median, and by about 0.3 e at most, in perchlorates, where our DFT code's match a calculation with all the electrons."}, "notes": ["A Bader charge is not an oxidation state: in a salt it's usually smaller, and in an alloy it also counts how the atoms share the space.", "Our own script averages the atoms' charges, and gives any maximum of the density on a bond between two like atoms of a non-metal or metalloid to those atoms.", "Electrons between the atoms, as in an electride, count as an atom's unless the density has a maximum there."], "structure": {"cell": {"a": 4.966, "c": 3.584}, "sites": [["La", "1a", 0, 0, 0], ["Ag", "1d", "1/3", "2/3", 0.5], ["Cd", "1f", "2/3", "1/3", 0.5]], "relaxed_in": "r²SCAN", "starting_structure": "a calculated one from the Alexandria database"}, "values": {"mean_charges_e": {"La": 1.33, "Ag": -0.79, "Cd": -0.54}, "mean_basin_volumes_Å3": {"La": 24.3, "Ag": 26.1, "Cd": 26.1}}, "ground_state": {"method": "r²SCAN", "program": "our DFT code", "energy_above_hull_meV_per_atom": 0, "magnetic_order": "none"}, "run_times": {"this_property": ["Our DFT code, r²SCAN single point with Bader charges (3 atoms, 3,724 k-points, spin-polarised): 2.5 min on 4 vCPUs (Intel Xeon)."]}}